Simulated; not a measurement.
{"formula": "CrPd3Pt12", "space_group": "P4/mmm", "property": "relaxed structure and formation energy", "method": {"name": "r²SCAN", "program": "dft", "known_error": "On magnetic metals in our tests, it missed measured formation enthalpies by 0.08 eV per atom and volumes by 2% on average. Its competing phases and elements may have used any of our builds. Put on one zero, their energies agreed within 0.13 meV per atom in nine of ten, but about one magnetic run in fifty ended in another state."}, "notes": ["A learned potential took the relaxation's first steps, and DFT finished it. No distortion of lower symmetry was looked for, except any that an order of spins or orbitals brings, so the crystal may be unstable against one.", "The values with spin–orbit coupling rest on a further run, with no atom moved and the spins started along c. All the others leave it out.", "The hull is built from a list of measured and predicted phases of these elements, in the same method. Most of those were relaxed by a learned potential and then loosely by DFT, which in a few left the potential's cell as it was.", "In our tests the cohesive energies of 22 transition metals missed by 0.4 eV per atom on average, and a compound carries its elements' errors in proportion.", "The states at the Fermi level are averaged over about 0.1 eV.", "A label such as Pd1 counts that element's sites, in the structure's order.", "The formation energy is relative to antiferromagnetic bcc Cr, fcc Pd (ferromagnetic in r²SCAN, unlike the real metal; the moments lower that metal by about 10 meV per Pd atom) and fcc Pt.", "Our list of phases has no other structure of this formula, so none was compared.", "r²SCAN puts the magnetic metals Cr, Fe and Co too low in energy beside many of their compounds, so one that has been made can seem unstable, most of all where that element is among its competing phases. In our tests, the formation energies of CoSb, Co₂P, Zr₂Co, HfCo₂, FeGe, FeSi and Cr₃Si lay about 0.1 to 0.2 eV per atom above measured ones, but those of Pt's alloys with Cr or Fe (CrPt₃, FePt, FePt₃ and Fe₃Pt) lay about as far below.", "r²SCAN can give a metal moments that are too large, or that the real one lacks, and can choose the wrong order."], "structure": {"cell": {"a": 3.916, "c": 15.724}, "sites": [["Cr", "1a", 0, 0, 0], ["Pd", "1b", 0, 0, 0.5], ["Pd", "2g", 0, 0, 0.2485], ["Pt", "1c", 0.5, 0.5, 0], ["Pt", "1d", 0.5, 0.5, 0.5], ["Pt", "2h", 0.5, 0.5, 0.2481], ["Pt", "4i", 0, 0.5, 0.1212], ["Pt", "4i", 0, 0.5, 0.3745]], "relaxed_in": "r²SCAN", "before_relaxation": {"source": "a calculated one from the Alexandria database", "space_group": "P4/mmm", "cell": {"a": 3.941, "c": 15.871}, "sites": [["Cr", "1a", 0, 0, 0], ["Pd", "1b", 0, 0, 0.5], ["Pd", "2g", 0, 0, 0.2474], ["Pt", "1c", 0.5, 0.5, 0], ["Pt", "1d", 0.5, 0.5, 0.5], ["Pt", "2h", 0.5, 0.5, 0.2475], ["Pt", "4i", 0, 0.5, 0.1201], ["Pt", "4i", 0, 0.5, 0.374]]}}, "values": {"formation_energy_eV_per_atom": -0.113, "energy_above_hull_meV_per_atom": 3, "cohesive_energy_eV_per_atom": 5.36, "band_gap_eV": 0.0, "states_at_fermi_level_per_eV_per_atom": 1.66, "unenhanced_sommerfeld_coefficient_mJ_per_K2_per_mol_of_atoms": 3.91, "density_g_per_cm3": 18.68, "volume_Å3_per_atom": 15.07, "magnetic_order": "antiferromagnetic", "kind_of_order_is_decided_in_this_method": true, "net_moment_μB_per_formula_unit": 0.0, "formation_energy_with_spin_orbit_eV_per_atom": -0.11, "band_gap_with_spin_orbit_eV": 0.0, "states_at_fermi_level_with_spin_orbit_per_eV_per_atom": 1.55, "dimensions_of_bonding": 3, "is_polar": false, "nearest_neighbours_Å": {"Cr–Pt": 2.73, "Pt–Pt": 2.73, "Pd–Pt": 2.77}, "neighbours": {"Cr": "12 Pt (8 at 2.73 and 4 at 2.77 Å) [cuboctahedron]", "Pd1 and Pd2": "12 Pt at 2.77 to 2.80 Å [cuboctahedron]", "Pt1": "8 Pt at 2.73 Å and 4 Cr at 2.77 Å [cuboctahedron]", "Pt2, Pt3 and Pt5": "4 Pd at 2.77 to 2.79 Å and 8 Pt at 2.77 to 2.80 Å [cuboctahedron]", "Pt4": "2 Cr at 2.73 Å, 8 Pt (2 at 2.73, 4 at 2.77 and 2 at 2.80 Å) and 2 Pd at 2.80 Å [cuboctahedron]"}, "shortest_distances_of_other_pairs_Å": {"Cr–Pd": 3.91, "Cr–Cr": 3.92, "Pd–Pd": 3.92}, "lowest_mixture_of_other_formulas": [{"formula": "PdPt3", "space_group": "Cmmm", "share_of_atoms": 0.5, "formation_energy_eV_per_atom": -0.03, "structure_is_from": "Alexandria"}, {"formula": "CrPdPt6", "space_group": "P4/mmm", "share_of_atoms": 0.5, "formation_energy_eV_per_atom": -0.202, "structure_is_from": "Alexandria"}], "energy_above_that_mixture_meV_per_atom": 3}, "run_times": {"relaxation_and_ground_state": ["The learned potential PET-OMat, first guess at the structure, which DFT may not use (16 atoms): 14 s on 4 vCPUs (AMD EPYC).", "r²SCAN single point (16 atoms, 32 k-points, spin-polarised): 8.2 min on 4 vCPUs (Intel Xeon).", "r²SCAN relaxation (16 atoms, 196 k-points, spin-polarised, 5 steps): 47 s on 16 vCPUs (Intel Xeon).", "r²SCAN single point, 3 runs (16 atoms, light settings): from 15 s (196 k-points) to 35 s (200 k-points, spin-polarised) on 4 vCPUs (AMD EPYC), summing to 78 s.", "r²SCAN single point, 8 runs (spin-polarised): from 13 s (16 atoms, 256 k-points, light settings) to 1.7 min (32 atoms, 432 k-points) on 16 vCPUs (AMD EPYC), summing to 4.5 min.", "r²SCAN single point with band energies (32 atoms, 432 k-points, bands at 69 k-points, spin-polarised): 2.2 min on 16 vCPUs (AMD EPYC).", "r²SCAN single point with density of states (32 atoms, 36 k-points, 288-point k-mesh for the density of states, spin-polarised): 1.8 min on 16 vCPUs (Intel Xeon).", "r²SCAN+SOC single point with density of states (32 atoms, 36 k-points, 288-point k-mesh for the density of states): 2.0 min on 16 vCPUs (AMD EPYC).", "Together these used 3.7 vCPU-hours."]}}